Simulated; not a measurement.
{"formula": "Tl2CdSiSe4", "space_group": "I-42m", "property": "Bader charges", "method": {"name": "r²SCAN+rVV10, with Bader's analysis of the density", "program": "our DFT code", "known_error": "In our tests on over 100 crystals, our DFT code's and VASP's mean charges of an element differed by 0.01 e in the median, and by about 0.3 e at most, in perchlorates, where our DFT code's match a calculation with all the electrons."}, "notes": ["A Bader charge is not an oxidation state: in a salt it's usually smaller, and in an alloy it also counts how the atoms share the space.", "Our own script averages the atoms' charges, and gives any maximum of the density on a bond between two like atoms of a non-metal or metalloid to those atoms.", "The values leave out spin–orbit coupling.", "The remaining notes are on the crystal's structure and ground state.", "Without spin–orbit coupling, a narrow gap in r²SCAN+rVV10 of a compound of Sb, Te, Hg or Tl can be too wide as well as too narrow.", "With spin–orbit coupling a gap in r²SCAN+rVV10 is usually too narrow, so it needn't be nearer the real one than the gap without."], "values": {"mean_charges_e": {"Tl": 0.57, "Cd": 0.81, "Si": 2.17, "Se": -1.03}, "mean_basin_volumes_Å3": {"Tl": 27.6, "Cd": 20.4, "Si": 8.6, "Se": 32.2}}, "structure": {"cell": {"a": 7.991, "c": 6.676}, "sites": [["Tl", "4c", 0, 0.5, 0], ["Cd", "2a", 0, 0, 0], ["Si", "2b", 0, 0, 0.5], ["Se", "8i", 0.1622, 0.1622, 0.2918]], "relaxed_in": "r²SCAN+rVV10", "starting_structure": "a calculated one, made by putting other elements into a structure from the Materials Project or the Crystallography Open Database and relaxing it with the learned potential PET-OMat"}, "ground_state": {"method": "r²SCAN+rVV10", "program": "our DFT code", "energy_above_hull_meV_per_atom": 0, "magnetic_order": "none"}, "run_times": {"this_property": ["Our DFT code, r²SCAN+rVV10 single point with Bader charges (8 atoms, 192 k-points): 21 s on 4 vCPUs (AMD EPYC)."]}}